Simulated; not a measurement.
{"formula": "Cr2FeIr6", "space_group": "Fmmm", "property": "electric field gradients and quadrupole couplings", "method": {"name": "r²SCAN", "program": "dft", "known_error": "These runs use the DFT code's usual PAW data, as the ground state did."}, "notes": ["The gradients are for atoms at rest. Vzz is the tensor's principal value of largest size. A coupling is the size of eQVzz/h, for the isotope's tabulated quadrupole moment Q (Stone, IAEA, INDC(NDS)-0833, 2021). A site's number counts its element's sites in the structure's order.", "Spin–orbit coupling is left out, which can move the gradients at and beside Ir. In our tests it moved some heavy elements' by next to nothing, and Bi's in Bi₂Se₃ by over half.", "The gradients are those of the magnetic state, whose order, uneven filling of the orbitals or slight distortion can give a site a gradient or an asymmetry that the structure's symmetry forbids. Where it makes a site's atoms differ, the largest is given. An NQR line leaves out the hyperfine field of that order, which would split it.", "The remaining notes are on the crystal's structure and ground state.", "r²SCAN puts the magnetic metals Cr, Fe and Co too low in energy beside many of their compounds, so one that has been made can seem unstable, most of all where that element is among its competing phases.", "r²SCAN can give a metal moments that are too large, or that the real one lacks, and can choose the wrong order."], "caution": "Some of these results are doubtful; see the notes after them.", "structure": {"cell": {"a": 3.813, "b": 11.241, "c": 11.446}, "sites": [["Cr", "8i", 0, 0, 0.3346], ["Fe", "4a", 0, 0, 0], ["Ir", "8h", 0, 0.3371, 0], ["Ir", "16m", 0, 0.1624, 0.1677]], "relaxed_in": "r²SCAN", "starting_structure": "a calculated one from the Alexandria database"}, "values": {"sites": {"Cr": {"Vzz_1e21_V_per_m2": -2.05, "asymmetry": 0.03, "isotope": "53Cr", "quadrupole_coupling_size_MHz": 7.42, "highest_NQR_line_MHz": 3.71}, "Fe": {"Vzz_1e21_V_per_m2": -1.69, "asymmetry": 0.07}, "Ir1": {"Vzz_1e21_V_per_m2": 4.82, "asymmetry": 0.4, "Vzz_axis": "along b", "isotope": "191Ir", "quadrupole_coupling_size_MHz": 95.1, "highest_NQR_line_MHz": 48.8}, "Ir2": {"Vzz_1e21_V_per_m2": 4.94, "asymmetry": 0.25, "Vzz_axis": "at 47° to its shortest bond (to Cr)", "isotope": "191Ir", "quadrupole_coupling_size_MHz": 97.5, "highest_NQR_line_MHz": 49.3}}}, "ground_state": {"method": "r²SCAN", "program": "dft", "energy_above_hull_meV_per_atom": 81, "magnetic_order": "antiferromagnetic"}, "notes_on_the_results": {"notes": ["At Ir1, a coarser mesh of k-points changes the gradient by 6%.", "At Ir2, a coarser mesh of k-points changes the gradient by 5%.", "By Löwdin's projections in the DFT code, Ir1's d orbitals hold 7.93 electrons, and dxy + dx²−y² − (dxz + dyz)/2 − dz² is −0.05, with z along the axis of Vzz; Ir2's d orbitals hold 7.92 electrons, and dxy + dx²−y² − (dxz + dyz)/2 − dz² is −0.04, with z along the axis of Vzz. These counts move charge from anions to cations, so they compare only between sites with like neighbours, and to about 0.03 electron. A positive imbalance makes Vzz more positive, but uneven p orbitals, which aren't counted, often outweigh it.", "The gradient at Ir1 and Ir2 is less sure than the known error says.", "At Cr and Fe, a coarser mesh of k-points may change the gradient by up to a quarter, or by 0.04 × 10²¹ V/m² where it is small."]}, "run_times": {"this_property": ["r²SCAN single point with electric field gradients (18 atoms, 768 k-points, spin-polarised): 2.1 min on 16 vCPUs (Intel Xeon).", "r²SCAN single point with electric field gradients on a coarser k-mesh as a check (18 atoms, 324 k-points, spin-polarised): 1.8 min on 16 vCPUs (Intel Xeon).", "r²SCAN single point (18 atoms, 324 k-points, spin-polarised): 1.7 min on 16 vCPUs (Intel Xeon).", "Together these used 90 vCPU-minutes."]}}